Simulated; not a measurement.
{"formula": "VCoNi", "space_group": "Cmcm", "property": "magnetic ground state among collinear orders", "method": {"name": "r²SCAN", "program": "dft", "known_error": "On metals of V to Ni other than oxides and halides in our tests, it told rightly whether a magnet has a net moment or is an antiferromagnet in 82 of 96, made strong magnets' net moments 14% too large on average, and gave moments to 13 of 22 that have no magnetic order. Its competing phases and elements may have used any of our builds. Put on one zero, their energies agreed within 0.13 meV per atom in nine of ten, but about one magnetic run in fifty ended in another state."}, "notes": ["The moments are spins alone, and a site's is that within a sphere whose radius is about 0.4 of its atom's shortest bond.", "r²SCAN puts the magnetic metals Cr, Fe and Co too low in energy beside many of their compounds, so one that has been made can seem unstable, most of all where that element is among its competing phases.", "Plain r²SCAN's moments in the antiferromagnetic metals that we tested were about right where the measured ones are large, but 1 to 2 μB too high where those are about 2 μB or less. Plain r²SCAN also gives moments, small or large, to many metals that have no magnetic order."], "caution": "Some of these results are doubtful; see the notes after them.", "values": {"magnetic_order": "antiferromagnetic", "kind_of_order_is_decided_in_this_method": true, "net_moment_μB_per_formula_unit": 0.0, "site_moments_μB": {"V": [0.18, -0.18], "Co": [1.45, -1.45], "Ni": [0.05, -0.05]}, "list_of_orders": [{"order": "spins opposed in half of the Co–Co pairs at 2.70 Å, none at 3.18 Å, half at 4.48 Å and none at 5.88 Å", "energy_meV_per_magnetic_atom": -11.2}, {"order": "spins opposed in all of the Co–Co pairs at 2.70 Å, all at 3.18 Å, half at 4.48 Å and half at 5.88 Å", "energy_meV_per_magnetic_atom": -6.9}, {"order": "spins opposed in all of the Co–Co pairs at 2.70 Å, none at 3.18 Å, none at 4.48 Å and all at 5.88 Å", "energy_meV_per_magnetic_atom": -4.0}, {"order": "spins opposed in half of the Co–Co pairs at 2.70 Å, all at 3.18 Å, half at 4.48 Å and half at 5.88 Å", "energy_meV_per_magnetic_atom": -1.8}, {"order": "parallel spins", "energy_meV_per_magnetic_atom": 0}, {"order": "the ground state's order (spins opposed in all of the Co–Co pairs at 2.70 Å, none at 3.18 Å, all at 4.48 Å and none at 5.88 Å)", "energy_meV_per_magnetic_atom": 14.5}]}, "structure": {"cell": {"a": 3.065, "b": 11.542, "c": 3.843}, "sites": [["V", "4c", 0, 0.0952, 0.25], ["Co", "4c", 0, 0.4252, 0.25], ["Ni", "4c", 0, 0.7551, 0.25]], "relaxed_in": "r²SCAN", "starting_structure": "a calculated one from the Alexandria database"}, "ground_state": {"method": "r²SCAN", "program": "dft", "energy_above_hull_meV_per_atom": 42}, "notes_on_the_results": {"notes": ["By their coarse meshes of k-points, the list's energies can be several meV off.", "The crystal's relaxation moved far from the starting structure.", "Spins are opposed in all of the Co–Co pairs at 2.58 Å and in none at 3.07 Å. The spins form alternating (001) layers, 1.9 Å apart.", "This is the lowest state found from 15 collinear starts. The list's distances and energies, per Co, are from rougher runs with fewer k-points, on the structure relaxed from parallel spins. With the two compared states relaxed and with the full k-points, this state lies 37 meV per Co below parallel spins. The order that is lowest in the list ends 7.6 meV per Co above this one. The list leaves out further states, from +4.0 up.", "This order ends lower than in the list, after a relaxation that strains the crystal by up to 3.7% and shifts atoms by up to 0.12 Å."]}}